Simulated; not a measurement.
{"formula": "HfMoC2", "space_group": "R3m", "property": "Bader charges", "method": {"name": "r²SCAN, with Bader's analysis of the density", "program": "our DFT code", "known_error": "In our tests on over 100 crystals, our DFT code's and VASP's mean charges of an element differed by 0.01 e in the median, and by about 0.3 e at most, in perchlorates, where our DFT code's match a calculation with all the electrons."}, "notes": ["Sites are numbered by element in the order of the structure's list, and are given only where an element's atoms differ by 0.05 e or more.", "A Bader charge is not an oxidation state: in a salt it's usually smaller, and in an alloy it also counts how the atoms share the space.", "Our own script averages the atoms' charges, and gives any maximum of the density on a bond between two like atoms of a non-metal or metalloid to those atoms.", "Electrons between the atoms, as in an electride, count as an atom's unless the density has a maximum there.", "The values leave out spin–orbit coupling."], "structure": {"cell": {"a": 3.115, "c": 16.293}, "sites": [["Hf", "3a", 0, 0, 0], ["Mo", "3a", 0, 0, 0.1762], ["C", "3a", 0, 0, 0.427], ["C", "3a", 0, 0, 0.5855]], "relaxed_in": "r²SCAN", "starting_structure": "a calculated one from the Alexandria database"}, "values": {"mean_charges_e": {"Hf": 1.99, "Mo": 1.37, "C": -1.68}, "charges_of_unlike_sites_e": {"C1": -1.59, "C2": -1.77}, "mean_basin_volumes_Å3": {"Hf": 10.8, "Mo": 11.9, "C": 11.5}}, "ground_state": {"method": "r²SCAN", "program": "our DFT code", "energy_above_hull_meV_per_atom": 103, "magnetic_order": "none"}, "run_times": {"this_property": ["Our DFT code, r²SCAN single point with Bader charges (4 atoms, 4,624 k-points): 26 s on 4 vCPUs (AMD EPYC)."]}}